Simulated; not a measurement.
{"formula": "BiMnO3", "space_group": "Cc", "property": "magnetic ground state among collinear orders", "method": {"name": "r²SCAN+U (U = 1.7 eV on Mn)", "program": "dft", "known_error": "On oxides and halides with a U in our tests, it told rightly whether a magnet has a net moment or is an antiferromagnet in 158 of 184, missed measured ordered moments by 0.3 μB on average, and gave an order to 10 of 11 that really have none. Its competing phases and elements may have used any of our builds. Put on one zero, their energies agreed within 0.13 meV per atom in nine of ten, but about one magnetic run in fifty ended in another state."}, "notes": ["The moments are spins alone, and a site's is that within a sphere whose radius is about 0.4 of its atom's shortest bond.", "The values with spin–orbit coupling rest on a further run, with no atom moved and the spins started along c. All the others leave it out.", "The polarisation is averaged over about 0.1 eV.", "A crystal with this formula and space group has been made, but this one began from another, predicted structure, and needn't have the same arrangement of atoms."], "caution": "Some of these results are doubtful; see the notes after them.", "structure": {"cell": {"a": 9.673, "b": 5.57, "c": 5.66, "beta": 125.42}, "sites": [["Bi", "4a", 0, 0.249, 0], ["Mn", "4a", 0.2195, 0.2502, 0.6551], ["O", "4a", 0.1712, 0.0114, 0.8762], ["O", "4a", 0.237, 0.4616, 0.3632], ["O", "4a", 0.4669, 0.1846, 0.8668]], "relaxed_in": "r²SCAN+U (U = 1.7 eV on Mn)", "starting_structure": "a calculated one from the Alexandria database"}, "values": {"magnetic_order": "ferromagnetic", "kind_of_order_is_decided_in_this_method": false, "net_moment_μB_per_formula_unit": 4.0, "magnetisation_T": 0.75, "site_moments_μB": {"Mn": 3.47}, "spin_polarisation_at_fermi_level_percent": 100, "whole_band_gap_of_the_insulating_spin_eV": 3.48, "with_spin_orbit": {"sizes_of_spin_moments_μB": {"Mn": 3.47}, "net_spin_moment_μB_per_formula_unit": 3.99}, "without_it_on_the_same_k_points": {"sizes_of_spin_moments_μB": {"Mn": 3.47}, "net_spin_moment_μB_per_formula_unit": 4.0}, "list_of_orders": [{"order": "parallel spins", "energy_meV_per_magnetic_atom": 0}, {"order": "spins opposed in half of the Mn–Mn pairs at 3.93 Å, none at 3.98 Å and half at 5.60 Å", "energy_meV_per_magnetic_atom": 39}, {"order": "spins opposed in all of the Mn–Mn pairs at 3.93 Å, none at 3.98 Å and all at 5.60 Å", "energy_meV_per_magnetic_atom": 60}, {"order": "spins opposed in none of the Mn–Mn pairs at 3.93 Å, half at 3.98 Å and half at 5.60 Å", "energy_meV_per_magnetic_atom": 89}, {"order": "spins opposed in all of the Mn–Mn pairs at 3.93 Å, all at 3.98 Å and none at 5.60 Å", "energy_meV_per_magnetic_atom": 212}]}, "measured": ["Measured on BiMnO3 (monoclinic perovskite, C2): ordered moment 3.2 μB (for Mn, 20 K, neutron powder diffraction).", "Measured on BiMnO3 (monoclinic distorted perovskite, C2/c): saturation moment per atom 0.72 μB (ceramic, 5 K, magnetometry).", "Measured on BiMnO3 (monoclinic perovskite, C2/c): saturation moment per atom 0.72 μB.", "Measured on BiMnO3 (monoclinic distorted perovskite, C2/c): saturation moment per atom 0.784 μB (magnetization).", "Measured on BiMnO3 (phase not stated): saturation moment per atom 0.72 μB (polycrystal, bulk)."], "ground_state": {"method": "r²SCAN+U", "program": "dft", "energy_above_hull_meV_per_atom": 28}, "notes_on_the_results": {"notes": ["By their coarse meshes of k-points, the list's energies can be several meV off.", "Another structure of this formula, one from the Materials Project in space group C2/c, lies 6 meV per atom below the crystal.", "The pairs that O bridges at over 140° are Mn–O–Mn at 3.94 Å (156°) and 3.97 Å (157°).", "This is the lowest state found from 11 collinear starts. The list's distances and energies, per Mn, are from rougher runs with fewer k-points, on the structure relaxed from parallel spins. With the two compared states relaxed and with the full k-points, the best other state (spins opposed in none of the pairs at 3.93 Å, half at 3.98 Å and half at 5.60 Å) lies 20 meV per Mn higher. The list leaves out further states, from +97 up.", "The best other state, which lay at +89 meV per Mn in the rougher runs, has relaxed into a structure that differs from the ground state's by a strain of up to 4.0% and shifts of up to 0.16 Å. A start with parallel spins that is relaxed from there reaches no clearly lower form.", "The electrons with a U may settle in several states, and this is the lowest that a search found in this cell.", "It is a half-metal, with its gap in the minority spin.", "The crystal comes out as a metal with its U, which suits insulators: a U favours moments, and an order of charges or orbitals that would open a gap can be missed."]}}